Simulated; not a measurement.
{"reaction": "Sc(OtBu)3 + H2O → Sc(OH)(OtBu)2 + tBuOH", "what": "Exchange of OtBu in tris(tert-butoxo)scandium with H2O, in the gas", "ligands": {"OtBu": "tert-butoxo", "OH": "hydroxo"}, "about": "Each species is calculated as one uncharged molecule in vacuum, in its lowest form found, whatever its form in a real solid, liquid or vapour. Molecules are chosen to fill series, and some have never been made.", "series": ["Exchange of OtBu in M(OtBu)3 with H2O, in the gas", "Exchange of X in ScX3 with H2O, in the gas"], "method": {"program": "The DFT code, in Gaussian basis sets, with all electrons and scalar relativity (X2C).", "structures": "Shapes, conformers and spins were searched with the learned potential OrbMol-v2. The lowest few of each spin were then relaxed in PBE0-D3(BJ), which also gave the harmonic vibrations. That used x2c-TZVPPall on C and H, and the energies' basis on other atoms.", "energies": "Single points on those structures, each with a search for lower electronic states, in x2c-TZVPPall (quadruple zeta from K on) with added diffuse functions, and with no counterpoise correction. Open shells are unrestricted, and so is a singlet where that lowers it. Each species has the spin that is lowest in ωB97M-V, which is the main method. ωB97M(2) is a double hybrid.", "CCSD(T)": "On restricted Hartree–Fock orbitals, in x2c-TZVPPall, plus MP2's change on going to x2c-QZVPPall with added diffuse functions. Hf to Hg instead have cc-pwCVTZ-PP and cc-pwCVQZ-PP, with core potentials. The valence is correlated, with any shells just under it, and the rest is frozen. It isn't extrapolated to a complete basis.", "thermal_terms": "An ideal gas at 1 bar, of rigid rotors with PBE0-D3(BJ)'s unscaled harmonic vibrations. The entropy of modes under about 100 cm⁻¹ is damped by Grimme's formula. Only one conformer counts, so entropies and free energies of floppy molecules are rough. All the methods share these terms, and the spin–orbit shift.", "charges_and_bond_orders": "Intrinsic charges and spin populations come from the DFT code's own form of intrinsic atomic orbitals, and bond orders are Wiberg–Mayer indices in similar orbitals.", "spin_orbit_coupling": "Only degenerate radicals' first-order lowering is counted, from their PBE0 orbitals, or for a free atom from the DFT code's built-in PBE atom."}, "check_against_measurements": "This reaction counts as unchecked, as the check had too few cases like it. On 30 measured exchange enthalpies (nearly all the mean, per ligand, of replacing all of a centre's halides, methyls or hydrides with HF or water), ωB97M-V is off by a mean of 5 kJ/mol (11%), and passes the marks that were set beforehand.", "check_of_the_search": "Of 139 random reactions that were searched again, with 2.5 times the effort and other random starts, 0 of 263 species and 2 of 32 saddles came out over 4 kJ/mol lower. The largest fall in a barrier was 41 kJ/mol (13%). The reaction enthalpies moved by a mean of 0.1 kJ/mol (0.04%). That leaves out 1 whose repeat hadn't ended.", "products_less_reactants": {"enthalpy_at_298_K_kJ_per_mol": {"ωB97M-V": 8.6, "PBE0-D3(BJ)": 11.4, "r²SCAN-D4": 10.4, "ωB97M(2)": 12.0, "CCSD(T)": 15.3}, "agreement": "The 5 values agree on its sign. They span 7 kJ/mol, or 79% of ωB97M-V's.", "its_parts_kJ_per_mol": {"ωB97M-V electronic energy": 8.8, "spin–orbit shift": 0.0, "PBE0-D3(BJ) zero-point energy": 3.3, "heating to 298 K": -3.6}, "PBE0-D3(BJ)_entropy_at_298_K_J_per_mol_K": 20, "ωB97M-V_Gibbs_energy_at_1_bar_kJ_per_mol": {"298 K": 3, "500 K": -4, "700 K": -11}, "D3(BJ)_dispersion's_part_of_PBE0's_value_kJ_per_mol": 5.7}, "barrier": {"path": "One step, in the reactant's spin, in which one molecule of the co-reactant binds to the centre, and passes a hydrogen to the leaving ligand's donor atom. No other mechanism was searched, and one may be faster. Any complex of the two reactants isn't calculated here. Where a Lewis acid meets a base such as NH3 or H2O, the barrier from their complex can be higher by 100 kJ/mol or more.", "search": "It's the lowest found in 48 tries with the learned potential OrbMol-v2, refined in PBE0-D3(BJ). Only the potential's own saddle, which lies close by, was followed downhill to both sides.", "check_against_measurements": "This kind of step is unchecked, as the check had no such case. A check on 9 measured activation energies (of β-hydride elimination from alkyls of B, Al and Ga, and of the decay of SiH4, Si2H6 and GeH4) missed its marks, as only 5 gave a saddle in PBE0. With ωB97M-V added for such saddles, 9 of the same cases give one, and ωB97M-V is off by a mean of 10 kJ/mol (6.3%), and most on Si2H6, whose saddle lies under its products. Its changes between like molecules are 83% off, and too few are clear for a verdict.", "notes": ["The saddle lies below the separate reactants, which first bind to each other.", "In enthalpy the saddle lies below the separate products, so parting those takes more than this barrier."], "from_the_separate_reactants_to_the_saddle_without_tunnelling": {"enthalpy_at_298_K_kJ_per_mol": {"ωB97M-V": -75.7, "PBE0-D3(BJ)": -79.4, "r²SCAN-D4": -82.0, "ωB97M(2)": -74.5}, "agreement": "The 4 values agree on its sign. They span 7 kJ/mol, or 10% of ωB97M-V's.", "its_parts_kJ_per_mol": {"ωB97M-V electronic energy": -69.5, "spin–orbit shift": 0.0, "PBE0-D3(BJ) zero-point energy": -0.1, "heating to 298 K": -6.1}, "PBE0-D3(BJ)_entropy_at_298_K_J_per_mol_K": -185, "ωB97M-V_Gibbs_energy_at_1_bar_kJ_per_mol": {"298 K": -20, "500 K": 18, "700 K": 55}, "D3(BJ)_dispersion's_part_of_PBE0's_value_kJ_per_mol": -15.3}, "saddle_in_PBE0-D3(BJ)": {"imaginary_wavenumber_cm⁻¹": 926, "breaking": [{"bond": "O–H", "length_Å": 1.201, "order": 0.42}, {"bond": "Sc–O", "length_Å": 2.074, "order": 0.45}], "forming": [{"bond": "O–H", "length_Å": 1.232, "order": 0.4}, {"bond": "Sc–O", "length_Å": 2.121, "order": 0.41}], "moving_hydrogen's_intrinsic_charge_e": 0.37, "centre's_intrinsic_charge_e": 1.41, "atoms_Å": "Sc 0.000 0.000 0.000; C -1.840 1.950 -3.028; C -0.980 2.465 -1.879; C -1.743 3.516 -1.081; C 0.320 3.049 -2.418; O -0.681 1.394 -1.032; H -1.302 1.181 -3.585; H -2.103 2.755 -3.718; H -2.763 1.513 -2.641; H -2.008 4.373 -1.705; H -2.660 3.086 -0.675; H -1.133 3.869 -0.248; H 0.131 3.891 -3.086; H 0.945 3.397 -1.593; H 0.875 2.287 -2.968; C -3.104 -3.151 0.481; C -2.658 -1.864 -0.195; C -3.630 -0.731 0.109; C -2.531 -2.065 -1.697; O -1.370 -1.528 0.302; H -3.170 -3.009 1.562; H -2.386 -3.948 0.283; H -4.084 -3.466 0.118; H -3.289 0.195 -0.358; H -4.628 -0.961 -0.269; H -3.702 -0.566 1.186; H -2.206 -1.139 -2.178; H -3.487 -2.355 -2.137; H -1.800 -2.846 -1.912; C 4.049 -0.282 0.367; C 3.082 -0.721 -0.726; C 3.325 0.084 -1.998; C 3.243 -2.211 -1.004; O 1.776 -0.488 -0.284; H 3.919 0.781 0.578; H 5.086 -0.451 0.070; H 3.857 -0.842 1.284; H 3.183 1.148 -1.801; H 4.338 -0.068 -2.377; H 2.618 -0.218 -2.773; H 2.537 -2.527 -1.775; H 3.041 -2.785 -0.099; H 4.254 -2.444 -1.346; O -0.664 -0.121 2.010; H -1.221 -0.993 1.402; H -0.180 -0.419 2.779"}}, "rates": {"method": "Transition-state theory for this one path, with no tunnelling or recrossing, for a free precursor molecule in 100 Pa of the co-reactant. It's capped where the step or its reverse would outrun the collisions of hard spheres 5 Å across. Where the two bind by over about 90 kJ/mol, most of the precursor can be held as their complex, and reacts more slowly than this. It's the forward rate alone, in the high-pressure limit, so a small molecule at a reactor's pressure can be far slower, and a surface far faster. The rates aren't checked against measurements, and an error of 10 kJ/mol changes one 8-fold at 300 °C. The methods share their entropies, whose error can be tenfold too, and isn't in the spread.", "200 °C": {"log10_of_the_rate_per_s": {"ωB97M-V": 7.0, "PBE0-D3(BJ)": 6.7, "r²SCAN-D4": 6.8, "ωB97M(2)": 6.7}, "spread_across_methods_in_powers_of_ten": 0.3, "at the cap that the reactants' meeting sets": ["ωB97M-V"]}, "300 °C": "In every method it's at the cap that the reactants' meeting sets, 10^6.9 per s, so the energies don't limit it.", "400 °C": {"log10_of_the_rate_per_s": {"ωB97M-V": 6.3, "PBE0-D3(BJ)": 6.5, "r²SCAN-D4": 6.7, "ωB97M(2)": 6.2}, "spread_across_methods_in_powers_of_ten": 0.6, "in_ωB97M-V": {"set_by": "the saddle", "ΔH_kJ_per_mol": -74, "log10_of_the_prefactor_of_exp(−ΔH/RT)_per_s": 0.5}}}, "species": [{"species": "Sc(OtBu)3", "name": "tris(tert-butoxo)scandium", "formula": "C12H27O3Sc", "spin": "singlet", "starts_relaxed": {"by the learned potential": 48, "by DFT, until clearly higher": 2}, "in_PBE0-D3(BJ)": {"bonds_to_the_centre": [{"ligand": "OtBu", "count": 3, "distances_Å": {"Sc–O": 1.871}, "bond_order": 0.89, "relaxed_force_constant_N_per_m": 344, "ligand's_intrinsic_charge_e": -0.47}], "angles_degrees": {"O–Sc–O": [120]}, "centre's_charge_e": {"intrinsic": 1.41, "Bader": 2.1}, "dipole_moment_D": 0.03, "highest_filled_level_eV": -7.12, "orbital_gap_eV": 5.81, "zero_point_energy_kJ_per_mol": 986.4, "entropy_at_298_K_J_per_mol_K": 688, "strongest_harmonic_infrared_bands_[cm⁻¹,km/mol]": [[573, 238], [1071, 1060], [1233, 905], [3127, 270], [3131, 245]], "atoms_Å": "Sc 0.000 0.000 0.000; C -1.790 2.879 -2.167; C -0.677 2.991 -1.131; C -1.130 3.863 0.034; C 0.581 3.571 -1.766; O -0.389 1.713 -0.644; H -1.471 2.240 -2.993; H -2.055 3.858 -2.572; H -2.680 2.438 -1.714; H -1.371 4.875 -0.298; H -2.018 3.432 0.502; H -0.340 3.926 0.785; H 0.403 4.574 -2.158; H 1.383 3.625 -1.027; H 0.916 2.934 -2.587; C -1.846 -3.275 1.447; C -2.423 -2.078 0.701; C -3.450 -1.358 1.569; C -3.066 -2.530 -0.606; O -1.387 -1.189 0.403; H -1.370 -2.947 2.373; H -1.092 -3.772 0.833; H -2.623 -4.001 1.697; H -3.841 -0.487 1.041; H -4.285 -2.014 1.823; H -2.984 -1.019 2.496; H -3.455 -1.667 -1.149; H -3.888 -3.225 -0.424; H -2.326 -3.029 -1.234; C 3.619 -0.378 1.717; C 3.109 -0.927 0.390; C 3.932 -0.363 -0.763; C 3.172 -2.450 0.391; O 1.779 -0.530 0.227; H 3.552 0.712 1.723; H 4.660 -0.661 1.890; H 3.016 -0.766 2.540; H 3.860 0.726 -0.777; H 4.984 -0.641 -0.673; H 3.556 -0.744 -1.714; H 2.789 -2.842 -0.554; H 2.558 -2.849 1.201; H 4.196 -2.806 0.523"}}, {"species": "H2O", "name": "water", "formula": "H2O", "smiles": "O", "spin": "singlet"}, {"species": "Sc(OH)(OtBu)2", "name": "bis(tert-butoxo)(hydroxo)scandium", "formula": "C8H19O3Sc", "spin": "singlet", "starts_relaxed": {"by the learned potential": 40, "by DFT, until clearly higher": 2}, "in_PBE0-D3(BJ)": {"bonds_to_the_centre": [{"ligand": "OH", "count": 1, "distances_Å": {"Sc–O": 1.879}, "bond_order": 0.89, "relaxed_force_constant_N_per_m": 343, "ligand's_intrinsic_charge_e": -0.51}, {"ligand": "OtBu", "count": 2, "distances_Å": {"Sc–O": 1.866}, "bond_order": 0.91, "relaxed_force_constant_N_per_m": 341, "ligand's_intrinsic_charge_e": -0.46}], "angles_degrees": {"O–Sc–O": [118, 121]}, "centre's_charge_e": {"intrinsic": 1.43, "Bader": 2.11}, "dipole_moment_D": 0.18, "highest_filled_level_eV": -7.31, "orbital_gap_eV": 5.99, "zero_point_energy_kJ_per_mol": 690.2, "entropy_at_298_K_J_per_mol_K": 573, "strongest_harmonic_infrared_bands_[cm⁻¹,km/mol]": [[704, 302], [1069, 493], [1231, 390], [1262, 223], [3128, 210]], "atoms_Å": "Sc 0.000 0.000 0.000; O -0.987 0.110 -1.595; H -1.493 0.165 -2.398; C 3.538 -0.735 1.573; C 3.230 -0.423 0.114; C 3.658 -1.582 -0.778; C 3.938 0.858 -0.313; O 1.851 -0.236 -0.026; H 4.609 -0.885 1.730; H 3.014 -1.642 1.882; H 3.206 0.085 2.212; H 3.410 -1.365 -1.819; H 3.138 -2.495 -0.483; H 4.733 -1.760 -0.707; H 3.693 1.095 -1.350; H 5.022 0.758 -0.226; H 3.618 1.691 0.317; C -0.135 -0.053 3.935; C -1.308 0.148 2.982; C -2.337 -0.961 3.167; C -1.953 1.509 3.219; O -0.835 0.103 1.667; H 0.610 0.731 3.785; H -0.460 -0.027 4.977; H 0.342 -1.017 3.745; H -3.161 -0.829 2.464; H -2.742 -0.960 4.181; H -1.877 -1.934 2.981; H -2.775 1.661 2.516; H -2.345 1.589 4.234; H -1.220 2.304 3.069"}}, {"species": "tBuOH", "name": "tert-butanol", "formula": "C4H10O", "smiles": "CC(C)(C)O", "spin": "singlet"}], "run_times": ["search over shapes, conformers and spins, with the learned potential OrbMol-v2, 4 runs (3 to 43 atoms): 13 to 465 s each on 4 vCPUs (AMD EPYC).", "PBE0-D3(BJ) relaxations and vibrations, in the DFT code, 2 runs (31 to 43 atoms): 414 to 772 s each on 16 vCPUs (AMD EPYC).", "single points in four functionals, with PBE0's charges and bond orders, in the DFT code, 3 runs (31 to 46 atoms): 183 to 442 s each on 16 vCPUs (AMD EPYC).", "PBE0-D3(BJ) relaxations and vibrations, in the DFT code, 2 runs (3 to 15 atoms): 7 to 30 s each on 4 vCPUs (AMD EPYC).", "single points in four functionals, with PBE0's charges and bond orders, in the DFT code, 2 runs (3 to 15 atoms): 13 to 38 s each on 4 vCPUs (AMD EPYC).", "CCSD(T) in a triple-zeta basis, and MP2 in a quadruple-zeta one, in the DFT code, 2 runs (31 to 43 atoms): 47 to 166 s each on one H200.", "CCSD(T) in a triple-zeta basis, and MP2 in a quadruple-zeta one, in the DFT code (3 atoms): 3 s on 4 vCPUs (AMD EPYC).", "CCSD(T) in a triple-zeta basis, and MP2 in a quadruple-zeta one, in the DFT code (15 atoms): 28 s on 16 vCPUs (AMD EPYC).", "search for the saddle point, with the learned potential OrbMol-v2 (46 atoms): 2,133 s on 4 vCPUs (AMD EPYC).", "PBE0-D3(BJ) saddle search and vibrations, in the DFT code (46 atoms): 590 s on 16 vCPUs (AMD EPYC)."]}